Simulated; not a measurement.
{"material": "ZnO with Be on 8.33% of the cation sites, as a (0001) film at 0% biaxial strain", "series": ["ZnO with 4 X on cation sites, in a cell of 48 formula units, as a film at 0% strain: the element X changes", "ZnO with n Be on cation sites, in a cell of 48 formula units, as a film at 0% strain: the number n changes", "ZnO with 4 Be on cation sites, in a cell of 48 formula units, as a film: the strain changes"], "method": "Plane-wave PAW DFT in our DFT code, with static nuclei, in a neutral periodic cell of 48 formula units, Zn44Be4O48. Structures were searched with the learned potential PET-MAD, which also proposed the steps, and relaxed on r²SCAN+rVV10's forces at the k-point (¼, ¼, ¼). Values in r²SCAN, PBEsol and LDA are each relaxed again in that functional, on its own lattice, and HSE06's are single points on the r²SCAN+rVV10 structures. Energies, gaps and charges are taken on four k-points that include Γ, after a search for lower electronic states, which also tries spin in the main method, and in the others if the gap is narrow. A gap is between the last filled and the first empty level there, a defect's included. The smooth cutoff is centred at 570 eV, or 510 eV in HSE06. The film is a bulk cell with no surfaces, whose plane is held at this strain from the same composition's stress-free wurtzite phase (positive is tensile). Its height is free. The cations are in one fixed quasi-random arrangement. Coordinations are Hoppe's effective ones, with their weighted bond lengths. The dopants' and vacancies' sites aren't searched again in the reversed state, so it can differ in energy. Uniform reversal is a climbing elastic band on which the columns of atoms along c are held in step. The atoms are otherwise free. A barrier is its top over the starting state. That top wasn't tested for a second unstable direction, so a lower way may lie beside it. The polarisation is half the charge that a reversal moves along c, by Berry phases. Those phases, and the images' and the reversed state's energies, are at (¼, ¼, ¼). The steepest slope is the field along c at which the band's own path would run downhill throughout. Nothing is relaxed in a field, so it only estimates the intrinsic coercive field. Real films switch by nuclei and moving walls, at lower fields. The free path holds no atoms, and its barrier depends on the cell's size. It was searched with PET-MAD, on which its way between the saddles rests. The other methods have only the saddle that is highest in the main one.", "known_errors": ["The checks against measurements give mean differences, for r²SCAN+rVV10 unless another method is named. Our marks were set beforehand. A value's is in brackets, and changes between compositions or stresses have to be within 50% of their size, with 80% going the right way.", "The polarisation, against the remanent one of AlScN, AlBN, AlYN, AlGdN, GaScN and ZnMgO films: 7% off on 15 values (mark 10%); the changes are 37% off; 6 of 6 go the right way. This met our marks.", "The steepest slope of a uniform reversal's energy against its polarisation, in stress-free cells, against alloy films' coercive fields: 4.0 times as large on 9 values (mark 50%). This missed our marks. In clamped AlScN it's 6 times. Films switch by nuclei and moving walls.", "That slope's relative changes, against those of coercive fields: the changes are 39% off; 12 of 14 go the right way. This met our marks.", "Barriers have no measured values. Other dopants weren't checked, nor the effects of vacancies.", "VASP's r²SCAN+rVV10 differs by 1% on 6 barriers (of 228 meV per formula unit on average).", "In undoped crystals, on 24 barriers (of 409 meV per formula unit on average), the differences from the RPA are 3% for r²SCAN+rVV10, 4% for r²SCAN, 8% for PBEsol, 4% for LDA and 2% for HSE06.", "The free path is searched twice, the second time harder, and the lower sound one is kept. ", "Our DFT code warns that the Berry phases' mesh is coarse, but 2×2×4 k-points changed 7 polarisations by 0.2% at most.", "Another quasi-random arrangement of the dopants changed 12 uniform barriers by 4% on average, and 19 meV per formula unit at most."], "starting_state": {"r²SCAN+rVV10": {"a_A": 3.178, "c_A": 5.123, "c_over_a": 1.612, "mean_u": 0.3795, "least_and_most_buckling_of_a_column_A": [0.58, 0.76], "volume_per_cation_site_A3": 22.41, "by_element": {"Zn": {"coordination": 4.0, "bond_A": 1.964, "bader_charge_e": 1.29}, "Be": {"coordination": 4.0, "bond_A": 1.689, "bader_charge_e": 1.76}, "O": {"coordination": 3.8, "bond_A": 1.921, "bader_charge_e": -1.33}}, "mean_stress_in_the_plane_GPa": 0.0}, "gap_eV": {"r²SCAN+rVV10": 1.47, "HSE06": 2.81}}, "uniform_reversal": {"by the layered hexagonal structure": {"motion": "Each buckled layer flattens, and buckles the other way.", "barrier_meV_per_formula_unit": {"r²SCAN+rVV10": 246.2, "r²SCAN": 239.6, "PBEsol": 240.3, "LDA": 263.8, "HSE06": 264.1}, "polarisation_uC_per_cm2": {"r²SCAN+rVV10": 87.9, "r²SCAN": 87.3, "PBEsol": 88.1, "LDA": 90.7}, "steepest_slope_as_a_field_there_and_back_MV_per_cm": {"r²SCAN+rVV10": [30.5, 30.6], "r²SCAN": [29.9, 30.0], "PBEsol": [29.9, 30.1], "LDA": [33.0, 33.2]}, "reversed_state's_energy_meV_per_formula_unit": {"r²SCAN+rVV10": 0.0, "r²SCAN": 0.0, "PBEsol": 0.0, "LDA": 0.0}, "r²SCAN+rVV10": {"anions'_mean_travel_against_the_cations_A": 1.235, "effective_charge_of_an_anion_over_that_travel_e": -1.99, "images": {"charge_switched_uC_per_cm2": [0.0, 3.6, 11.6, 26.4, 45.4, 66.2, 88.1, 110.4, 131.1, 149.8, 164.4, 172.4, 175.9], "energy_meV_per_formula_unit": [0.0, 5.4, 27.9, 84.0, 162.3, 224.0, 246.6, 223.2, 160.4, 82.8, 27.7, 5.2, 0.0], "largest_force_left_eV_per_A": 0.03}}, "top": {"r²SCAN+rVV10": {"a_A": 3.178, "c_A": 4.915, "c_over_a": 1.547, "mean_u": 0.5003, "least_and_most_buckling_of_a_column_A": [-0.01, 0.0], "volume_per_cation_site_A3": 21.5, "by_element": {"Zn": {"coordination": 3.3, "bond_A": 1.889, "bader_charge_e": 1.3}, "Be": {"coordination": 3.0, "bond_A": 1.542, "bader_charge_e": 1.75}, "O": {"coordination": 2.9, "bond_A": 1.816, "bader_charge_e": -1.34}}, "mean_stress_in_the_plane_GPa": -17.2}, "gap_eV": {"r²SCAN+rVV10": 1.59, "HSE06": 3.01}}}}, "lowest_free_path_found": {"search": "PET-MAD relaxed 10 paths, towards 1 reversed state. The one that was kept, by its r²SCAN+rVV10 top, began as the route by the layered hexagonal structure, taken by single columns. It has 22 high summits in PET-MAD, of which r²SCAN+rVV10 refined 1.", "barrier_meV_per_formula_unit": {"r²SCAN+rVV10": 63.9, "r²SCAN": 58.1, "PBEsol": 56.6, "LDA": 64.3, "HSE06": 53.2}, "r²SCAN+rVV10": {"barrier_eV_per_cell": 3.07, "barrier_over_the_lowest_uniform_one": 0.26, "columns_at_the_top": {"under a fifth of the way": 10, "on their way": 1, "over four fifths of the way": 13}}, "top": {"r²SCAN+rVV10": {"a_A": 3.178, "c_A": 5.213, "c_over_a": 1.64, "mean_u": 0.5184, "least_and_most_buckling_of_a_column_A": [-0.77, 0.78], "volume_per_cation_site_A3": 22.8, "by_element": {"Zn": {"coordination": 3.9, "bond_A": 1.957, "bader_charge_e": 1.29}, "Be": {"coordination": 4.0, "bond_A": 1.681, "bader_charge_e": 1.76}, "O": {"coordination": 3.7, "bond_A": 1.912, "bader_charge_e": -1.33}}, "mean_stress_in_the_plane_GPa": -1.4}, "gap_eV": {"r²SCAN+rVV10": 1.44, "HSE06": 2.8}}}, "changes": {"from": "ZnO with Be on 8.33% of the cation sites, stress-free", "the barrier to uniform reversal by the layered hexagonal structure, in meV per formula unit": {"r²SCAN+rVV10": 106.6, "r²SCAN": 93.1, "PBEsol": 91.5, "LDA": 108.4, "HSE06": 109.8, "methods_agree_on_the_sign": "yes"}, "the barrier on the lowest free path found, in meV per formula unit": {"r²SCAN+rVV10": 1.3, "r²SCAN": 0.9, "PBEsol": 0.9, "LDA": 1.1, "HSE06": 3.0, "methods_agree_on_the_sign": "too close to tell"}, "the polarisation that reverses by the layered hexagonal structure, in μC/cm²": {"r²SCAN+rVV10": 0.0, "r²SCAN": -0.1, "PBEsol": 0.0, "LDA": -0.1, "methods_agree_on_the_sign": "too close to tell"}}, "r²SCAN+rVV10_structure_at_the_top_by_the_layered_hexagonal_structure": {"cell_A": [[9.535, 0.0, 0.0], [0.0, 11.01, 0.0], [0.0, 0.0, 9.831]], "fractional_positions": {"Zn": "0.9982 0.9977 0.9690; 0.1628 0.2483 0.9653; 0.9937 0.1663 0.2311; 0.1653 0.4124 0.2151; 0.0095 0.9952 0.4700; 0.1784 0.2496 0.4723; 0.0013 0.1646 0.7107; 0.1797 0.4200 0.7154; 0.0045 0.5034 0.9736; 0.1671 0.7487 0.9729; 0.9931 0.6721 0.2308; 0.1672 0.9193 0.2160; 0.0122 0.4997 0.4663; 0.1804 0.7522 0.4651; 0.0028 0.6697 0.7153; 0.1765 0.9161 0.7199; 0.3361 0.0007 0.9703; 0.5022 0.2506 0.9829; 0.3361 0.1610 0.2200; 0.5006 0.4264 0.2238; 0.4862 0.2552 0.4612; 0.3432 0.1737 0.7228; 0.3382 0.4944 0.9744; 0.4987 0.7482 0.9551; 0.3434 0.6682 0.2174; 0.5019 0.9048 0.2159; 0.4883 0.7515 0.4827; 0.3346 0.6489 0.7179; 0.5002 0.9185 0.7248; 0.6692 0.0028 0.9730; 0.8346 0.2540 0.9607; 0.6690 0.1681 0.2257; 0.8234 0.4284 0.2260; 0.6533 0.0013 0.4673; 0.8333 0.2546 0.4756; 0.6600 0.1778 0.7098; 0.8288 0.4244 0.7114; 0.6675 0.5005 0.9708; 0.8278 0.7471 0.9647; 0.8277 0.9049 0.2316; 0.6491 0.4987 0.4719; 0.8286 0.7467 0.4784; 0.6607 0.6567 0.7150; 0.8293 0.9174 0.7121", "Be": "0.3347 0.9983 0.4696; 0.5010 0.4149 0.7242; 0.3321 0.4986 0.4615; 0.6653 0.6671 0.2237", "O": "0.9949 0.9949 0.2321; 0.1682 0.2461 0.2385; 0.0008 0.1686 0.4620; 0.1943 0.4255 0.4798; 0.0027 0.9956 0.7071; 0.1692 0.2495 0.6992; 0.9983 0.1641 0.9800; 0.1657 0.4149 0.9516; 0.0008 0.4996 0.2345; 0.1719 0.7504 0.2348; 0.0029 0.6732 0.4553; 0.1945 0.9265 0.4751; 0.0049 0.5009 0.7054; 0.1748 0.7464 0.7035; 0.9985 0.6696 0.9911; 0.1653 0.9150 0.9610; 0.3379 0.9947 0.1913; 0.5004 0.2532 0.2349; 0.3364 0.1389 0.4703; 0.4706 0.4273 0.4442; 0.3378 0.0076 0.7490; 0.4981 0.2767 0.7091; 0.3334 0.1716 0.9728; 0.5081 0.4150 0.0030; 0.3256 0.5022 0.1939; 0.5245 0.7355 0.2278; 0.3342 0.6389 0.4715; 0.4725 0.9231 0.4622; 0.3629 0.4833 0.7442; 0.4920 0.7517 0.7099; 0.3323 0.6648 0.9647; 0.5060 0.9134 0.9786; 0.6641 0.0007 0.2348; 0.8304 0.2598 0.2104; 0.6608 0.1740 0.4811; 0.8298 0.4254 0.4745; 0.6643 0.0065 0.7059; 0.8369 0.2534 0.7261; 0.6665 0.1680 0.9547; 0.8367 0.4221 0.9632; 0.6643 0.5277 0.2296; 0.8059 0.7351 0.2175; 0.6596 0.6673 0.5013; 0.8300 0.9177 0.4661; 0.6414 0.4824 0.7125; 0.8321 0.7481 0.7257; 0.6632 0.6635 0.9370; 0.8320 0.9144 0.9779"}}, "run_times": ["one route's r²SCAN+rVV10 relaxations and elastic bands in our DFT code, with starts and steps from PET-MAD (96 atoms): 625 s on 8 vCPUs (AMD EPYC 9755).", "a search for paths with PET-MAD, and its r²SCAN+rVV10 saddles in our DFT code, 2 runs (96 atoms): 1,953 to 5,456 s each on 16 vCPUs (AMD EPYC 9755, Intel Xeon 6975P-C).", "r²SCAN+rVV10 single points in our DFT code, with a search for lower electronic states and Bader charges (96 atoms): 519 s on 8 vCPUs (AMD EPYC 9755).", "the phases, bands and saddle relaxed again in r²SCAN, in our DFT code, with steps from PET-MAD (96 atoms): 738 s on 8 vCPUs (AMD EPYC 9755).", "r²SCAN single points in our DFT code, with a search for lower electronic states (96 atoms): 148 s on 8 vCPUs (AMD EPYC 9755).", "the phases, bands and saddle relaxed again in PBEsol, in our DFT code, with steps from PET-MAD (96 atoms): 518 s on 8 vCPUs (AMD EPYC 9755).", "PBEsol single points in our DFT code, with a search for lower electronic states (96 atoms): 81 s on 8 vCPUs (AMD EPYC 9755).", "the phases, bands and saddle relaxed again in LDA, in our DFT code, with steps from PET-MAD (96 atoms): 390 s on 8 vCPUs (AMD EPYC 9755).", "LDA single points in our DFT code, with a search for lower electronic states (96 atoms): 89 s on 8 vCPUs (AMD EPYC 9755).", "HSE06 single points in our DFT code, with a search for lower electronic states (96 atoms): 28 s on one H100.", "r²SCAN+rVV10 single points in our DFT code, with a search for lower electronic states and Berry phases (96 atoms): 219 s on 8 vCPUs (AMD EPYC 9755).", "r²SCAN single points in our DFT code, with a search for lower electronic states and Berry phases (96 atoms): 181 s on 8 vCPUs (AMD EPYC 9755).", "PBEsol single points in our DFT code, with a search for lower electronic states and Berry phases (96 atoms): 122 s on 8 vCPUs (AMD EPYC 9755).", "LDA single points in our DFT code, with a search for lower electronic states and Berry phases (96 atoms): 130 s on 8 vCPUs (AMD EPYC 9755)."]}